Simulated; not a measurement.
{"formula": "Zr5FeSn3", "space_group": "P6_3/mcm", "property": "Mössbauer parameters", "of": {"nucleus": "119Sn"}, "method": {"name": "r²SCAN", "program": "dft", "known_error": "In our tests its isomer shifts missed 27 measured ones by 0.12 mm/s on average, and its splittings were typically a quarter off, and too large for tin(II)."}, "notes": ["The parameters are for atoms at rest. Velocities are for the γ ray of 23.87 keV. The splitting has the sign of eQVzz, for the excited level's tabulated quadrupole moment Q of −132 mb (Stone, IAEA, INDC(NDS)-0833, 2021).", "The hyperfine field rests on the calculated magnetic order, leaves out its orbital and dipolar parts, and isn't given as a value. At Sb in Pd₂MnSb it was 15% too large (Phys. Rev. C 13, OSTI 7362589).", "The isomer shift is against CaSnO₃ or SnO₂, from the density at the nucleus by a straight line that is fitted to the measured shifts of 27 sites. How well it ranks similar crystals hasn't been tested.", "Spin–orbit coupling is left out, which can move the gradients at and beside Sn. In our tests it moved some heavy elements' by next to nothing, and Bi's in Bi₂Se₃ by over half.", "The gradients are those of the magnetic state, whose order, uneven filling of the orbitals or slight distortion can give a site a gradient or an asymmetry that the structure's symmetry forbids.", "The remaining notes are on the crystal's structure and ground state.", "r²SCAN puts the magnetic metals Cr, Fe and Co too low in energy beside many of their compounds, so one that has been made can seem unstable, most of all where that element is among its competing phases.", "r²SCAN can give a metal moments that are too large, or that the real one lacks, and can choose the wrong order."], "values": {"sites": {"Sn": {"isomer_shift_mm_per_s": 1.71, "quadrupole_splitting_mm_per_s": 0.9, "Vzz_1e21_V_per_m2": -10.1, "asymmetry": 0.68, "Vzz_axis": "at right angles to c", "contact_hyperfine_field_T": null}}}, "structure": {"cell": {"a": 8.67, "c": 5.869}, "sites": [["Zr", "4d", "1/3", "2/3", 0], ["Zr", "6g", 0.2582, 0, 0.25], ["Fe", "2b", 0, 0, 0], ["Sn", "6g", 0.6122, 0, 0.25]], "relaxed_in": "r²SCAN", "starting_structure": "a guess, made by putting other elements into a known structure and scaling its cell"}, "ground_state": {"method": "r²SCAN", "program": "dft", "energy_above_hull_meV_per_atom": 26, "magnetic_order": "ferromagnetic"}, "notes_on_the_results": {"notes": ["At Sn the calculation gives a contact hyperfine field of +11.9 T, counted as positive along the crystal's net spin moment.", "By Löwdin's projections, Sn's valence shell holds 1.34 s and 3.16 p electrons, of which the p orbital along the axis of Vzz holds 1.11 electrons, and the two across it 1.02 each on average. These counts move charge from anions to cations, so they compare only between sites with like neighbours, and to about 0.03 electron. In our tests an imbalance of under 0.2 electron followed the gradient poorly. In a few test crystals an s electron was worth about +3.6 mm/s of shift, and a p electron −0.4."]}, "run_times": {"this_property": ["r²SCAN single point with electric field gradients, 2 runs (18 atoms, spin-polarised): 76 s (324 k-points) and 2.4 min (704 k-points) on 16 vCPUs (Intel Xeon).", "r²SCAN single point (18 atoms, 432 k-points, spin-polarised): 1.8 min on 16 vCPUs (Intel Xeon).", "Together these used 86 vCPU-minutes."]}}